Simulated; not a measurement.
{"formula": "BiTiSbO6", "space_group": "P312", "property": "dielectric response", "method": {"name": "r²SCAN perturbation theory, at 0 K", "program": "dft", "known_error": "In our tests of r²SCAN on salts of Pb or Bi, without spin–orbit coupling, no electronic permittivity under 10 was compared with a measurement."}, "notes": ["The indices and the reflectance, at normal incidence, hold well below the gap and above the vibrations, and the polarisability is by Clausius and Mossotti's relation. A single permittivity is a mean over directions, and the single index and the reflectance follow from the mean electronic permittivity. The principal indices are listed lowest first, and the birefringence is their spread.", "Tensors have x along a and y in the plane of a and b, and a Born tensor is that of the atom at its site's listed position, with a row for each direction of the field.", "The listed frequencies are harmonic, at Γ and transverse, with each degenerate set given once. Stability away from Γ wasn't calculated.", "The remaining notes are on the crystal's structure and ground state.", "With spin–orbit coupling a gap in r²SCAN is usually too narrow, so it needn't be nearer the real one than the gap without."], "caution": "Some of these results are doubtful; see the notes after them.", "values": {"static_permittivity": null, "electronic_permittivity": 5.4, "ionic_permittivity": null, "refractive_index": 2.32, "principal_refractive_indices": [2.28, 2.347, 2.347], "birefringence": 0.066, "reflectance_below_the_gap": 0.159, "electronic_polarisability_Å3_per_formula_unit": 16.7, "static_permittivity_tensor": null, "electronic_permittivity_tensor": [[5.51, 0, 0], [0, 5.51, 0], [0, 0, 5.2]], "born_charges_e": [{"site": "Bi", "mean": 5.3, "tensor": [[4.96, 0, 0], [0, 4.96, 0], [0, 0, 6.0]]}, {"site": "Ti", "mean": 5.68, "tensor": [[6.12, 0, 0], [0, 6.12, 0], [0, 0, 4.81]]}, {"site": "Sb", "mean": 4.91, "tensor": [[5.52, 0, 0], [0, 5.52, 0], [0, 0, 3.69]]}, {"site": "O", "mean": -2.65, "tensor": [[-2.56, -0.19, 0.41], [-0.29, -2.98, -1.38], [0.35, -1.41, -2.42]]}], "infrared_active_frequencies_cm-1": [25, 93, 140, 201, 231, 291, 346, 371, 436, 459, 506, 554, 638], "permittivity_that_each_adds": null, "other_optical_frequencies_cm-1": [343, 654, 666], "highest_polar_longitudinal_frequency_cm-1": 706}, "structure": {"cell": {"a": 5.231, "c": 4.961}, "sites": [["Bi", "1a", 0, 0, 0], ["Ti", "1d", "1/3", "2/3", 0.5], ["Sb", "1f", "2/3", "1/3", 0.5], ["O", "6l", 0.0022, 0.3715, 0.2825]], "relaxed_in": "r²SCAN", "starting_structure": "a calculated one, made by putting other elements into a structure from the Materials Project or the Crystallography Open Database and relaxing it with the learned potential PET-OMat"}, "ground_state": {"method": "r²SCAN", "program": "dft", "energy_above_hull_meV_per_atom": 27, "magnetic_order": "none"}, "notes_on_the_results": {"notes": ["The static permittivity is too unsure to count as a result. A polar vibration, at 25 cm⁻¹, is too near zero to tell whether the crystal would distort, since for such a vibration a real frequency under 25 cm⁻¹ can't be told from an imaginary one. As calculated, the static permittivity would be 39.2 in the plane of a and b and 600 along c, with a mean of 226. The polar vibrations' mean frequency, weighted by what each adds and taken over inverse squares, is only roughly 26 cm⁻¹.", "The lowest optical vibration's kinetic energy is 41% Sb, 34% Bi and 17% O, and the highest one's 100% O.", "The remaining notes are on the crystal's structure and ground state.", "Without spin–orbit coupling, a wide gap in r²SCAN of an oxide of Bi is typically within about 10% of the measured edge of absorption."]}, "run_times": {"this_property": ["r²SCAN DFPT Γ-point phonons, permittivity and Born charges with their ground state (9 atoms, 150 k-points, further k-points of its own for the field's response): 44 s on 16 vCPUs (Intel Xeon).", "r²SCAN DFPT Γ-point phonons with their ground state (9 atoms, 576 k-points): 75 s on 16 vCPUs (Intel Xeon).", "Together these used 32 vCPU-minutes."]}}